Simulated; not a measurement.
{"formula": "Fe3O2F4", "space_group": "Pm", "property": "magnetic ground state among collinear orders", "method": {"name": "r²SCAN+U (U = 2.5 eV on Fe)", "program": "dft", "known_error": "On oxides and halides with a U in our tests, it told rightly whether a magnet has a net moment or is an antiferromagnet in 158 of 184, missed measured ordered moments by 0.3 μB on average, and gave an order to 10 of 11 that really have none. Its competing phases and elements may have used any of our builds. Put on one zero, their energies agreed within 0.13 meV per atom in nine of ten, but about one magnetic run in fifty ended in another state."}, "notes": ["The moments are spins alone, and a site's is that within a sphere whose radius is about 0.4 of its atom's shortest bond.", "A label such as Fe1 counts that element's sites, in the structure's order.", "In our tests on five chlorides and bromides, the gap in r²SCAN with a U was up to 1.5 eV too narrow. We have tested no fluoride, whose gap may be several eV too narrow."], "caution": "Some of these results are doubtful; see the notes after them.", "structure": {"cell": {"a": 4.668, "b": 9.373, "c": 4.689, "beta": 90.69}, "sites": [["Fe", "1a", 0, 0, 0], ["Fe", "1b", 0.4565, 0.5, 0.5021], ["Fe", "2c", 0.0063, 0.3244, 0.9533], ["Fe", "2c", 0.4479, 0.1772, 0.456], ["O", "2c", 0.1779, 0.1562, 0.1704], ["O", "2c", 0.2944, 0.3332, 0.6604], ["F", "1a", 0.2802, 0, 0.6658], ["F", "1a", 0.6695, 0, 0.2729], ["F", "1b", 0.1968, 0.5, 0.1698], ["F", "1b", 0.7897, 0.5, 0.762], ["F", "2c", 0.6832, 0.3344, 0.2668], ["F", "2c", 0.7708, 0.1493, 0.7549]], "relaxed_in": "r²SCAN+U (U = 2.5 eV on Fe)", "starting_structure": "a calculated one from the Materials Project"}, "values": {"magnetic_order": "ferrimagnetic", "kind_of_order_is_decided_in_this_method": true, "net_moment_μB_per_formula_unit": 1.0, "magnetisation_T": 0.11, "site_moments_μB": {"Fe1": -3.84, "Fe2": 3.91, "Fe3": -3.33, "Fe4": 3.83, "O2": 0.27, "F1": 0.04, "F4": 0.03, "F5": 0.07}, "list_of_orders": [{"order": "the ground state's order (spins opposed in none of the Fe2–Fe4 pairs at 3.05 Å, all of the Fe3–Fe4 pairs at 3.42 Å, all of the Fe1–Fe4 pairs at 3.44 Å, all of the Fe3–Fe4 pairs at 3.80 Å and all of the Fe1–Fe4 pairs at 3.96 Å)", "energy_meV_per_magnetic_atom": -144}, {"order": "spins opposed in half of the Fe2–Fe4 pairs at 3.05 Å, all of the Fe3–Fe4 pairs at 3.42 Å, all of the Fe1–Fe4 pairs at 3.44 Å, all of the Fe3–Fe4 pairs at 3.80 Å and all of the Fe1–Fe4 pairs at 3.96 Å", "energy_meV_per_magnetic_atom": -142}, {"order": "spins opposed in all of the Fe2–Fe4 pairs at 3.05 Å, all of the Fe3–Fe4 pairs at 3.42 Å, all of the Fe1–Fe4 pairs at 3.44 Å, all of the Fe3–Fe4 pairs at 3.80 Å and all of the Fe1–Fe4 pairs at 3.96 Å", "energy_meV_per_magnetic_atom": -138}, {"order": "parallel spins", "energy_meV_per_magnetic_atom": 0}]}, "ground_state": {"method": "r²SCAN+U", "program": "dft", "energy_above_hull_meV_per_atom": 40}, "notes_on_the_results": {"notes": ["By their coarse meshes of k-points, the list's energies can be several meV off.", "Spins are parallel out to 3.32 Å, and opposed in all of the Fe1–Fe4 pairs at 3.41 Å and in all of the Fe3–Fe4 pairs at 3.40 Å. The pairs that F bridges at over 140° are Fe–F–Fe at 3.97 Å (145°), all opposed.", "This is the lowest state found from 46 collinear starts. The list's distances and energies, per Fe, are from rougher runs with fewer k-points, on the structure relaxed from parallel spins. With the two compared states relaxed and with the full k-points, this state lies 154 meV per Fe below parallel spins. The list leaves out further states, from −135 up.", "The electrons with a U may settle in several states, and this is the lowest that a search found in this cell."]}}